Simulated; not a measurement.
{"formula": "Na2Li2MnO4", "space_group": "C2/m", "property": "effective masses", "method": {"name": "r²SCAN+U without spin–orbit coupling or phonons, as the bare bands' conductivity masses, averaged over each edge's carriers at 300 K", "program": "The DFT code and BoltzTraP2 26.3.1", "known_error": "We have no test on magnets, whose masses depend strongly on the functional and the U."}, "notes": ["A carrier's mass is the harmonic mean over directions.", "The distance to the next band is the least at one k-point, among the states within 0.1 eV of the edge.", "A density-of-states mass is that of one band with both spins which would hold as many carriers.", "The moments are held in their order, which a real crystal may have lost at 300 K. Another order, even of nearly the same energy, can halve or double a heavy mass.", "Values are capped at 50 mₑ. A heavier mass is only rough, and the interpolation's noise can make it far too light.", "These masses can depend strongly on the U, and with the same U two codes differed by a quarter in one of our tests. Real carriers in such a crystal may hop as small polarons, which are left out.", "Coordinates of k are in the reciprocal axes of the conventional cell.", "The remaining notes are on the crystal's structure and ground state.", "In our tests on oxides, the gap in r²SCAN with a U missed measured ones by 0.5 eV on average, and was about as often too wide as too narrow.", "r²SCAN+U can choose the wrong magnetic order, or give one to a crystal that really has none."], "caution": "Some of these results are doubtful; see the notes after them.", "structure": {"cell": {"a": 10.635, "b": 3.017, "c": 7.529, "beta": 128.72}, "sites": [["Na", "4i", 0.1729, 0, 0.7869], ["Li", "4i", 0.3452, 0, 0.6241], ["Mn", "2a", 0, 0, 0], ["O", "4i", 0.2093, 0, 0.2922], ["O", "4i", 0.4401, 0, 0.1047]], "relaxed_in": "r²SCAN+U (U = 1.7 eV on Mn)", "starting_structure": "a calculated one from the Alexandria database"}, "values": {"electron_mass_mₑ": 2.9, "electron_masses_by_direction_mₑ": {"along b": 1.1, "at 14° from c": 9.4, "at 14° from the normal to the bc plane": 25}, "electron_density_of_states_mass_mₑ": 6.6, "effective_density_of_conduction_states_at_300_K_per_cm3": 4.2e+20, "conduction_bottom_at": "near k = (0.68, 0.31, −0.57)", "distance_to_the_next_conduction_band_of_its_spin_eV": 0.79, "distance_to_the_conduction_bottom_of_the_other_spin_eV": 0.97, "hole_mass_mₑ": 2.5, "hole_masses_by_direction_mₑ": {"along b": 1.3, "at 6° from the normal to the ab plane": 2.5, "at 6° from a": "over 50"}, "hole_density_of_states_mass_mₑ": 3.7, "effective_density_of_valence_states_at_300_K_per_cm3": 1.8e+20, "valence_top_at": "zone-boundary point k = (1, 0, 0)", "distance_to_the_next_valence_band_of_its_spin_eV": 0.3, "distance_to_the_valence_top_of_the_other_spin_eV": 0.19}, "ground_state": {"method": "r²SCAN+U", "program": "dft", "energy_above_hull_meV_per_atom": 40, "magnetic_order": "ferromagnetic"}, "notes_on_the_results": {"notes": ["Holes, whose edge lies at the zone-boundary point k = (1, 0, 0): 1.27 mₑ along b, 2.54 at 6° from the normal to the ab plane and 7400 at 6° from a, with a harmonic mean of 2.54. Their density-of-states mass, that of one band with both spins which would hold as many carriers as all their valleys do, is 3.69 mₑ. At the edge's own wavevector, the next band of its spin lies 0.56 eV lower. Among the states within 0.1 eV of the edge, that vertical distance falls to about 0.30 eV. The other spin's edge lies about 0.19 eV lower.", "The gap of these bands, 1.59 eV, is well under HSE06's, 2.90, but HSE06 can overstate the gaps of such compounds, so either may be the nearer."]}, "run_times": {"this_property": ["r²SCAN+U single point with band energies, 6 runs (9 atoms, 480 k-points, spin-polarised): from 8 s to 21 s (both of those: bands at 320 k-points) on 16 vCPUs, summing to 84 s.", "BoltzTraP2, band interpolation and Boltzmann transport (9 atoms, 5 bands, 669 irreducible k-points): 16 s on 4 vCPUs (AMD EPYC).", "Together these used 23 vCPU-minutes."]}}